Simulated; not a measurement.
{"what": "the Si 2p and O 1s XPS lines at a defect", "defect": "a vacancy of Si", "passivant": "3 H", "place": "3.4 Å into the Si from interface 1, Si(001) under SiO₂", "stack": "SiO₂ on Si(001) (model 3)", "series": ["XPS lines: H at one Si vacancy (at Si85, a vacancy of Si) in a stack of SiO₂ on Si(001) (model 3), by the number of passivating atoms"], "model": "The clean cell has 208 atoms and is 10.9 × 10.9 Å in the plane. It repeats 18 Å of Si and 12 Å of amorphous SiO₂, with no vacuum. In the plane the Si has r²SCAN's lattice constant (a = 5.444 Å). The film is one small, fully bonded network of about 2.2 g/cm³, which stands in for the glass. The channel's atoms with one, two and three bonds to O number 2, 5 and 2 at interface 1, and 2, 5 and 0 at interface 2. The cell is one of 48 networks that were annealed by switching bonds under a model of springs, with six H atoms on chosen sorts of site. The learned potential PET-MAD relaxed the lowest, and r²SCAN chose among eight for a low energy, a clean gap, a small field in the channel and a usual density. The cell was aged until 47 anneals and pushes with PET-MAD proposed nothing that r²SCAN put 0.01 eV lower. r²SCAN then relaxed its atoms and its period. A real interface has many local structures, and this is only one. The disorder of so small a cell leaves a built-in field of about 0.5 V/nm in the film, in HSE06, which shifts its levels with depth.", "method": "XPS binding energies by ΔSCF in VASP 6.6.1, with plane waves to 420 eV and PAW potentials, in the screened hybrid HSE06, the meta-GGA r²SCAN and the GGA PBEsol, each self-consistent. A binding energy is the total energy with one core electron taken from one atom, less the ground state's, with the atoms held. The valence electrons relax about the hole. The hole is spherical and has no spin, and the other core electrons are frozen, so there are no multiplets, spin–orbit splittings, satellites or widths. The structures were relaxed beforehand in our DFT code's HSE06. The runs have the one k-point (¼, ¼, ¼). The electron leaves the cell, and the hole's periodic images are removed by this study's own solution of Komsa and Pasquarello's model, with the layers' calculated optical permittivities. That leaves a lone hole at its nearest interface, with the thick layer on each side going on for ever, and with any layer of under 8.5 Å between them as it is. No layer has free carriers. The defect has the lowest form that a search found near its site, from starts that were built by rule or proposed by learned potentials. It's named as it was built, and its bonds show what it became. Only a few of the added and near atoms have a hole. Most near ones were picked for a bond to an added atom or for the largest change of their potential in our DFT code, so they aren't typical. Each charge has the spin that a search for lower electronic states found in our DFT code, and keeps it with the hole. Of the charges that stayed at the defect, those given are up to three that HSE06 has lowest as the Fermi level crosses the gap of Si, with the one at its top, and the neutral one of a bare O vacancy. None under −4 was tried, and those over +4 only for some impurities and added protons. The defect's own images are removed by that model too, with static permittivities, and its cell is lined up with the clean stack at the far atoms. The PAW files are H, O and Si_GW. VASP's warning from BRMIX comes once, as a charged cell's run starts from neutral atoms' densities, and is harmless there. Where mixing didn't settle, a run went on by direct minimisation, and any error from FEXCP is that first try's.", "known_errors": "Against measurements, this study's HSE06 values (r²SCAN's at metals) were off on average by 0.32 eV (28.4%) in 55 shifts of atoms at interfaces or defects (with the right sign in 50 of the 51 of 0.3 eV or more), 0.33 eV (12.1%) in 16 shifts between layers (with the right sign in 16 of the 16 of 0.3 eV or more) and 0.42 eV (42% of a typical shift of 1 eV) in 38 lines counted from another element's or from a metal's Fermi level. Our marks are 25% with nine right signs in ten for each of the first two groups, and 0.5 eV for the third. By those, the first misses. Without GeO₂'s values, whose miss led us to change Ge's PAW file, the first group was 0.29 eV (26.6%) off, and the first misses. 49 more measured values have no calculated one. A measured peak's assignment to a bonding is itself often inferred, and some were measured on another shell, as Ga's and Ge's 3d. Of the shifts in the first two groups, Si's 36 were 0.20 eV (10.8%) off; O's 12 were 0.50 eV (32.1%) off. As a test of the frozen core, HSE06's shifts between gas molecules were set against all-electron ΔSCF in PySCF: Si 2p was, on average over 5 shifts, 0.26 eV (12%) too large; O 1s was, on average over 15 shifts, 0.02 eV (1%) off. In r²SCAN, a cell of twice the area moved six shifts in three clean stacks by up to 0.04 eV (4% of a shift of 1 eV), and a 4 × 4 mesh of k-points by up to 0.01. A shift between two layers includes this model's interface dipole. Its error can only be judged from the band offsets, which have the functional's own error too. In our DFT code's HSE06 its barrier for holes from Si into amorphous SiO₂, as a mean over its interfaces, is 0.69 eV (15%) under the median of 4 laboratories' measurements. Over this study's defects the size checks average 0.02, 0.03 and 0.07 eV at charges 0, ±1 and ±2 (about 9, 3 and 6% of the initial-state changes), though far-reaching forms have none. At ±3 and ±4, where few have one, the correction for the defect's images averages 0.4 eV (25%). No higher charge has one, so those are the least sure. ", "notes": ["An unpaired electron splits the lines of the atoms that it lies on, and the values are of the mean.", "A hole and its periodic images can pull an empty level under the filled ones, and the lowest state then has electrons in that level, which sudden photoemission need not put there. Where that happened or was likely, or the run didn't settle, the value is instead that of the state which direct minimisation reaches from the ground state's orbitals, with no empty bands, of which VASP warns. That is so in r²SCAN for Si94 in charge +1, and in r²SCAN and PBEsol for O203 in charge +1.", "No value is given where the hole pulls an empty level under the filled ones, and draws electrons into it, which sudden photoemission need not do. That is so in PBEsol for Si94 in charge +1, and in r²SCAN and PBEsol for Si80 in charge +1 and Si80 in charge 0.", "No value is given where it wasn't run, as r²SCAN's hole had drawn electrons into an empty level. That is so in HSE06 for Si80 in charge +1 and Si80 in charge 0."], "conventions": "A shift is positive where the binding energy is higher, and counts from a layer's mean line in the clean stack: Si 2p from that of the Si and O 1s from that of the amorphous SiO₂. A mean line is that of the layer's regular inner atoms, with their mean initial state and the mean screening of up to three of them. A shift's initial-state part is that of the core's Kohn–Sham level in the ground state, and its final-state part is the rest, which comes from how the hole is screened. Each binding energy is calculated as a difference from the same line in a gas, and put on an absolute scale by the measured Si 2p at 107.3 eV in SiH₄ (as given in Ozaki, arXiv:1607.05544, 2016) and O 1s at 539.9 eV in H₂O (as given in Huang, J. Chem. Theory Comput., 20, 7990, 2024). A shift uses no measured value. The valence edge of Si is its bulk's, at the layer's middle in the clean stack, in each functional's own bands, and a crystal's includes spin–orbit coupling. Its distance from this cell's last filled level is our DFT code's, with r²SCAN's for PBEsol. A measurement from the Fermi level is higher by that level's height over the edge. An IAO charge is an atom's charge in our DFT code's intrinsic atomic orbitals, in HSE06, without the hole. Atoms keep their numbers in the clean stack. A depth counts from the plane that divides two layers, which an interface's own atoms can lie on either side of. Both interfaces are Si(001) under SiO₂. Added atoms follow the last. A change is an atom's binding energy with the defect, less its own in the clean stack. Places in Å count from the defect's centre, with z across the layers.", "mean_lines_of_the_clean_stack": [{"line": "Si 2p", "layer": "Si", "inner_atoms": 72, "of_which_a_hole_counts_in_the_mean": 1, "shift_eV": "the zero", "Si 2p binding energy from the valence edge of Si, eV": {"HSE06": 99.15, "r²SCAN": 99.28, "PBEsol": 99.6}, "standard_deviation_of_their_initial_state_shifts_in_PBEsol_eV": 0.08, "slope_of_the_layer's_initial_state_shifts_along_z_in_PBEsol_eV_per_nm": -0.02, "part of the line that is screening by the other layers, in the continuum model, eV": 0.02}, {"line": "Si 2p", "layer": "amorphous SiO₂", "inner_atoms": 17, "of_which_a_hole_counts_in_the_mean": 3, "shift_eV": {"HSE06": 4.18, "r²SCAN": 4.29, "PBEsol": 3.9}, "Si 2p binding energy from the valence edge of Si, eV": {"HSE06": 103.33, "r²SCAN": 103.57, "PBEsol": 103.5}, "standard_deviation_of_their_initial_state_shifts_in_PBEsol_eV": 0.23, "slope_of_the_layer's_initial_state_shifts_along_z_in_PBEsol_eV_per_nm": 0.71, "part of the line that is screening by the other layers, in the continuum model, eV": -0.23}, {"line": "O 1s", "layer": "amorphous SiO₂", "inner_atoms": 27, "of_which_a_hole_counts_in_the_mean": 3, "shift_eV": "the zero", "O 1s binding energy from the valence edge of Si, eV": {"HSE06": 532.31, "r²SCAN": 532.62, "PBEsol": 532.79}, "standard_deviation_of_their_initial_state_shifts_in_PBEsol_eV": 0.16, "slope_of_the_layer's_initial_state_shifts_along_z_in_PBEsol_eV_per_nm": 0.71, "part of the line that is screening by the other layers, in the continuum model, eV": -0.23}], "the_same_atoms_in_the_clean_stack": [{"atom": "Si94", "place": "2.3 Å into the Si from interface 1", "bonds_angstrom": {"Si86": 2.338, "Si102": 2.343, "Si101": 2.345, "Si85": 2.363}, "iao_charge": -0.12, "Si 2p shift, eV": {"HSE06": -0.14, "r²SCAN": -0.14, "PBEsol": -0.14}, "parts_of_PBEsol's_shift_eV": {"initial_state": -0.24, "final_state": 0.1}}, {"atom": "Si80", "place": "4.9 Å into the Si from interface 1", "bonds_angstrom": {"Si85": 2.35, "Si88": 2.359, "Si70": 2.362, "Si71": 2.368}, "iao_charge": 0.01, "Si 2p shift, eV": {"HSE06": 0.07, "r²SCAN": 0.06, "PBEsol": 0.06}, "parts_of_PBEsol's_shift_eV": {"initial_state": 0.05, "final_state": 0.01}}, {"atom": "O203", "place": "0.4 Å into the amorphous SiO₂ from interface 1", "bonds_angstrom": {"Si123": 1.608, "Si98": 1.626}, "bond_angles_degrees": [154], "iao_charge": -0.91, "O 1s shift, eV": {"HSE06": -1.0, "r²SCAN": -0.99, "PBEsol": -0.99}, "parts_of_PBEsol's_shift_eV": {"initial_state": -0.1, "final_state": -0.89}}], "with_the_defect": [{"charge": "+1", "net_spin_moment_mu_B": 0, "Fermi levels at which our DFT code's HSE06 has it lowest of the charges that stayed at the defect, in eV over the valence edge of Si where that layer comes nearest, in a gap of 1.13 eV": [0.0, 0.05], "place": "3.3 Å into the Si from interface 1", "new_bonds_angstrom": {"Si77–H211": 1.49, "Si94–H209": 1.48, "Si95–H210": 1.49}, "atoms_with_a_hole": [{"atom": "Si94", "which": "bonded to the added H", "place": "2.1 Å into the Si from interface 1", "bonds_angstrom": {"H209": 1.478, "Si86": 2.314, "Si102": 2.327, "Si101": 2.335}, "iao_charge": -0.01, "Si 2p shift, eV": {"HSE06": 0.11, "r²SCAN": 0.1}, "change_eV": {"HSE06": 0.25, "r²SCAN": 0.23}}, {"atom": "Si80", "which": "2.8 Å from the defect's centre", "place": "5.1 Å into the Si from interface 1", "bonds_angstrom": {"Si88": 2.324, "Si70": 2.332, "Si71": 2.335}, "bond_angles_degrees": [116, 118, 119], "iao_charge": 0.25}, {"atom": "O203", "which": "4.1 Å from the defect's centre", "place": "0.3 Å into the amorphous SiO₂ from interface 1", "bonds_angstrom": {"Si123": 1.609, "Si98": 1.619}, "bond_angles_degrees": [156], "iao_charge": -0.91, "O 1s shift, eV": {"HSE06": -0.75, "r²SCAN": -0.76, "PBEsol": -0.78}, "parts_of_PBEsol's_shift_eV": {"initial_state": 0.1, "final_state": -0.88}, "change_eV": {"HSE06": 0.25, "r²SCAN": 0.23, "PBEsol": 0.2}, "parts_of_PBEsol's_change_eV": {"initial_state": 0.2, "final_state": 0.0}}], "near_atoms_angstrom": {"H209": [0.74, -0.54, 0.56], "H211": [-0.57, -0.58, -0.9], "H210": [-0.19, 1.12, 0.48], "Si94": [1.6, -1.58, 1.16], "Si95": [-1.23, 1.84, 1.27], "Si77": [-1.46, -1.5, -1.66], "Si80": [1.6, 1.52, -1.79], "Si98": [-2.68, 0.46, 2.35], "Si88": [2.71, 2.61, -0.06], "Si84": [-2.71, 2.78, -0.28], "Si82": [-2.73, -2.79, -0.13], "Si101": [0.35, -3.04, 2.49], "Si86": [2.68, -2.87, -0.43], "Si71": [-0.06, 2.66, -2.98], "O203": [-1.88, -0.18, 3.6], "Si66": [-2.76, -0.1, -3.0], "Si102": [3.27, -0.54, 2.4], "Si69": [-0.08, -2.84, -3.01], "Si103": [-0.04, 3.08, 2.89], "O171": [-0.15, -2.16, 3.76], "Si96": [1.29, 4.04, 1.19], "Si79": [-1.38, 4.09, -1.66], "H109": [2.85, -0.14, 3.76]}, "PBEsol's initial-state changes of the near atoms' lines, with no hole, eV": {"Si94 2p": -0.01, "Si95 2p": 0.0, "Si77 2p": -0.09, "Si80 2p": 1.11, "Si98 2p": 0.25, "Si88 2p": 0.47, "Si84 2p": 0.15, "Si82 2p": 0.15, "Si101 2p": 0.22, "Si86 2p": 0.16, "Si71 2p": 0.46, "O203 1s": 0.2, "Si66 2p": 0.16, "Si102 2p": 0.16, "Si69 2p": 0.11, "Si103 2p": 0.1, "O171 1s": 0.22, "Si96 2p": 0.29, "Si79 2p": 0.26}}, {"charge": "0", "net_spin_moment_mu_B": 1, "hirshfeld_spins_in_dft's_HSE06": {"Si80": 0.5}, "Fermi levels at which our DFT code's HSE06 has it lowest of the charges that stayed at the defect, in eV over the valence edge of Si where that layer comes nearest, in a gap of 1.13 eV": [0.05], "place": "3.3 Å into the Si from interface 1", "new_bonds_angstrom": {"Si77–H211": 1.49, "Si94–H209": 1.48, "Si95–H210": 1.49}, "atoms_with_a_hole": [{"atom": "Si94", "which": "bonded to the added H", "place": "2.1 Å into the Si from interface 1", "bonds_angstrom": {"H209": 1.476, "Si86": 2.315, "Si101": 2.327, "Si102": 2.328}, "iao_charge": -0.01, "Si 2p shift, eV": {"HSE06": -0.19, "r²SCAN": -0.16, "PBEsol": -0.21}, "parts_of_PBEsol's_shift_eV": {"initial_state": -0.52, "final_state": 0.31}, "change_eV": {"HSE06": -0.04, "r²SCAN": -0.03, "PBEsol": -0.07}, "parts_of_PBEsol's_change_eV": {"initial_state": -0.27, "final_state": 0.2}}, {"atom": "Si80", "which": "2.6 Å from the defect's centre", "place": "4.9 Å into the Si from interface 1", "bonds_angstrom": {"Si70": 2.341, "Si88": 2.342, "Si71": 2.345}, "bond_angles_degrees": [111, 113, 113], "iao_charge": -0.02}, {"atom": "O203", "which": "4.1 Å from the defect's centre", "place": "0.3 Å into the amorphous SiO₂ from interface 1", "bonds_angstrom": {"Si123": 1.607, "Si98": 1.625}, "bond_angles_degrees": [155], "iao_charge": -0.91, "O 1s shift, eV": {"HSE06": -0.97, "r²SCAN": -0.97, "PBEsol": -0.96}, "parts_of_PBEsol's_shift_eV": {"initial_state": -0.11}, "change_eV": {"HSE06": 0.03, "r²SCAN": 0.02, "PBEsol": 0.02}, "parts_of_PBEsol's_change_eV": {"initial_state": -0.01, "final_state": 0.03}}], "near_atoms_angstrom": {"H209": [0.72, -0.55, 0.56], "H211": [-0.55, -0.56, -0.91], "H210": [-0.2, 1.1, 0.52], "Si94": [1.61, -1.58, 1.14], "Si95": [-1.23, 1.85, 1.27], "Si80": [1.43, 1.34, -1.65], "Si77": [-1.44, -1.48, -1.67], "Si98": [-2.69, 0.48, 2.34], "Si88": [2.7, 2.6, -0.15], "Si82": [-2.72, -2.77, -0.15], "Si84": [-2.69, 2.79, -0.3], "Si101": [0.37, -3.03, 2.47], "Si86": [2.69, -2.86, -0.46], "Si71": [0.01, 2.65, -2.98], "Si66": [-2.74, -0.08, -3.01], "O203": [-1.89, -0.17, 3.6], "Si102": [3.28, -0.52, 2.36], "Si69": [-0.06, -2.82, -3.02], "Si103": [-0.03, 3.11, 2.86], "O171": [-0.15, -2.15, 3.74], "Si96": [1.32, 4.03, 1.15], "Si79": [-1.36, 4.08, -1.69], "H109": [2.86, -0.13, 3.72]}, "PBEsol's initial-state changes of the near atoms' lines, with no hole, eV": {"Si94 2p": -0.27, "Si95 2p": -0.28, "Si80 2p": 0.07, "Si77 2p": -0.34, "Si98 2p": 0.01, "Si88 2p": 0.04, "Si82 2p": -0.06, "Si84 2p": -0.06, "Si101 2p": -0.03, "Si86 2p": -0.06, "Si71 2p": 0.02, "Si66 2p": -0.07, "O203 1s": -0.01, "Si102 2p": -0.08, "Si69 2p": -0.12, "Si103 2p": -0.14, "O171 1s": 0.0, "Si96 2p": 0.03, "Si79 2p": 0.01}}, {"charge": "−1", "net_spin_moment_mu_B": 0, "place": "3.3 Å into the Si from interface 1", "new_bonds_angstrom": {"Si80–H209": 1.52, "Si94–H210": 1.47, "Si95–H211": 1.48}, "atoms_with_a_hole": [{"atom": "Si94", "which": "bonded to the added H", "place": "2.1 Å into the Si from interface 1", "bonds_angstrom": {"H210": 1.474, "Si86": 2.317, "Si101": 2.32, "Si102": 2.33}, "iao_charge": -0.01, "Si 2p shift, eV": {"HSE06": -0.57, "r²SCAN": -0.53, "PBEsol": -0.51}, "parts_of_PBEsol's_shift_eV": {"initial_state": -0.83, "final_state": 0.32}, "change_eV": {"HSE06": -0.42, "r²SCAN": -0.39, "PBEsol": -0.37}, "parts_of_PBEsol's_change_eV": {"initial_state": -0.58, "final_state": 0.21}}, {"atom": "Si80", "which": "bonded to the added H", "place": "5.0 Å into the Si from interface 1", "bonds_angstrom": {"H209": 1.515, "Si70": 2.347, "Si88": 2.353, "Si71": 2.353}, "iao_charge": 0.07, "Si 2p shift, eV": {"HSE06": -0.49, "r²SCAN": -0.48, "PBEsol": -0.44}, "parts_of_PBEsol's_shift_eV": {"initial_state": -0.53, "final_state": 0.09}, "change_eV": {"HSE06": -0.55, "r²SCAN": -0.54, "PBEsol": -0.5}, "parts_of_PBEsol's_change_eV": {"initial_state": -0.57, "final_state": 0.07}}, {"atom": "O203", "which": "4.2 Å from the defect's centre", "place": "0.3 Å into the amorphous SiO₂ from interface 1", "bonds_angstrom": {"Si123": 1.604, "Si98": 1.633}, "bond_angles_degrees": [154], "iao_charge": -0.91, "O 1s shift, eV": {"HSE06": -1.28, "r²SCAN": -1.25, "PBEsol": -1.21}, "parts_of_PBEsol's_shift_eV": {"initial_state": -0.36}, "change_eV": {"HSE06": -0.27, "r²SCAN": -0.27, "PBEsol": -0.23}, "parts_of_PBEsol's_change_eV": {"initial_state": -0.26, "final_state": 0.03}}], "near_atoms_angstrom": {"H210": [0.42, -0.79, 0.61], "H209": [0.18, 0.11, -1.11], "H211": [-0.42, 0.86, 0.63], "Si80": [1.18, 1.11, -1.66], "Si94": [1.37, -1.79, 1.16], "Si77": [-1.47, -1.5, -1.43], "Si95": [-1.48, 1.64, 1.3], "Si88": [2.46, 2.38, -0.15], "Si98": [-2.94, 0.27, 2.37], "Si71": [-0.19, 2.48, -2.99], "Si84": [-2.9, 2.59, -0.29], "Si102": [3.05, -0.72, 2.37], "Si70": [2.55, -0.26, -2.98], "Si86": [2.47, -3.04, -0.45], "Si101": [0.13, -3.24, 2.48], "Si66": [-2.87, -0.33, -2.91], "Si103": [-0.26, 2.92, 2.87], "Si96": [1.09, 3.82, 1.15], "Si69": [-0.33, -2.94, -2.92], "O203": [-2.13, -0.37, 3.63], "O171": [-0.38, -2.35, 3.76], "Si63": [-1.57, 1.08, -4.29], "Si62": [1.12, -1.64, -4.28]}, "PBEsol's initial-state changes of the near atoms' lines, with no hole, eV": {"Si80 2p": -0.57, "Si94 2p": -0.58, "Si77 2p": -1.1, "Si95 2p": -0.6, "Si88 2p": -0.23, "Si98 2p": -0.28, "Si71 2p": -0.33, "Si84 2p": -0.29, "Si102 2p": -0.34, "Si70 2p": -0.35, "Si86 2p": -0.29, "Si101 2p": -0.31, "Si66 2p": -0.43, "Si103 2p": -0.41, "Si96 2p": -0.2, "Si69 2p": -0.47, "O203 1s": -0.26, "O171 1s": -0.25, "Si63 2p": -0.3, "Si62 2p": -0.31}}], "agreement_of_the_functionals_on_the_changes": {"margin": 0.1, "all methods": {"on_each_atom's_sign": {"agree": 5, "disagree": 0, "too_close_to_tell": 2}, "on_each_pair's_order": {"agree": 19, "disagree": 0, "too_close_to_tell": 2}}, "r²SCAN against HSE06": {"on_each_atom's_sign": {"agree": 5, "disagree": 0, "too_close_to_tell": 2}, "on_each_pair's_order": {"agree": 19, "disagree": 0, "too_close_to_tell": 2}, "mean_difference": 0.0, "mean_absolute_difference_as_percent_of_the_mean_size": 5.5, "mean_absolute_difference_in_changes_between_atoms_as_percent_of_their_mean_size": 5.7}, "PBEsol against HSE06": {"on_each_atom's_sign": {"agree": 4, "disagree": 0, "too_close_to_tell": 2}, "on_each_pair's_order": {"agree": 14, "disagree": 0, "too_close_to_tell": 1}, "mean_difference": 0.00833, "mean_absolute_difference_as_percent_of_the_mean_size": 14.7, "mean_absolute_difference_in_changes_between_atoms_as_percent_of_their_mean_size": 14.2}}, "median minutes for one hole on 32 CPUs, with each functional starting from the last one's orbitals": {"PBEsol": 2.3, "r²SCAN": 3.3, "HSE06": 12.0}, "run_times": ["single points of the ground state in VASP, in PBEsol, then r²SCAN, then HSE06, 4 runs (208 to 210 atoms): 1,401 to 2,593 s each on 32 vCPUs (AMD EPYC, Intel Xeon).", "single points with a core hole in VASP, in PBEsol, then r²SCAN, then HSE06, 17 runs (208 to 210 atoms): 779 to 2,060 s each on 32 vCPUs (AMD EPYC, Intel Xeon).", "single points with a core hole and no empty bands in VASP, from PBEsol's ground state, in PBEsol, then r²SCAN, 2 runs (210 atoms): 272 to 543 s each on 32 vCPUs (AMD EPYC).", "single points with a core hole in VASP, in PBEsol, then r²SCAN, 2 runs (210 atoms): 479 to 585 s each on 32 vCPUs (AMD EPYC, Intel Xeon)."]}